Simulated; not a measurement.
{"formula": "CoSn", "space_group": "P6/mmm", "property": "dilute substitutional solute", "of": {"solute": "Zn"}, "method": {"name": "r²SCAN supercell, relaxed in a fixed cell and corrected for its strain", "program": "dft", "known_error": "In pure non-magnetic metals, plain r²SCAN missed 22 measured heats of solution by 0.13 eV on average and up to 0.5, 32 changes of volume by 0.6 Å³ and up to 3.8, with transition metals' the worst, and 18 bindings with a vacancy by 0.07 eV and up to 0.2, and all three heats at saturation were 0.3 to 0.7 eV too high; no compound was checked; no magnet was checked in this functional."}, "notes": ["One atom of Zn took the place of one of Sn or Co in an antiferromagnetic supercell of 48 atoms that repeats every 10.0 Å, and the atoms were relaxed in the fixed cell. Each of four unlike sites was calculated.", "An element's sites are numbered in the order in which the structure lists them.", "The values leave out spin–orbit coupling.", "The remaining notes are on the crystal's structure and ground state.", "r²SCAN puts the magnetic metals Cr, Fe and Co too low in energy beside many of their compounds, so one that has been made can seem unstable, most of all where that element is among its competing phases. r²SCAN puts grey tin, the reference for Sn, about 0.1 eV per atom too far below white tin, the metal (against the real difference in Mehl et al., arXiv:2010.07168). So a metal's formation energy can be about 0.1 eV too high for each Sn atom, as our fit to measured intermetallics also finds, with a wide scatter. That changes its energy above the hull only where elemental Sn is a competing phase.", "r²SCAN can give a metal moments that are too large, or that the real one lacks, and can choose the wrong order."], "caution": "Some of these results are doubtful; see the notes after them.", "values": {"heat_of_solution_from_its_element_eV": null, "heat_of_solution_at_saturation_eV": null, "change_of_volume_Å3_per_solute_atom": null}, "structure": {"cell": {"a": 5.256, "c": 4.291}, "sites": [["Co", "3f", 0.5, 0, 0], ["Sn", "1a", 0, 0, 0], ["Sn", "2d", "1/3", "2/3", 0.5]], "relaxed_in": "r²SCAN", "starting_structure": "a calculated one from the Materials Project"}, "ground_state": {"method": "r²SCAN", "program": "dft", "energy_above_hull_meV_per_atom": 52, "magnetic_order": "antiferromagnetic"}, "notes_on_the_results": {"notes": ["With the Zn on Co, a check fails. It changes the moments of atoms over 5.0 Å away by up to 0.4 μB, so the supercell has left the crystal's magnetic state. So the numbers below are only as calculated, and none counts as a value.", "Its heat of solution on Sn2 is 0.01 eV, counted from hcp Zn (space group P6_3/mmc). By these energies the host lies above a mixture of other phases, and so can't grow in equilibrium. The conditions that those would set stand in for its growth, with a chemical potential, counted from the element at 0 K, of 0.00 eV for Sn. The heat would be 0.17 eV on Sn1, 0.53 eV on Co and 0.69 eV on Co. At saturation the heat on Sn2 is 0.13 eV, with chemical potentials, counted from the elements at 0 K, of −0.12 eV for Zn and 0.00 eV for Sn, in equilibrium with elemental Co, elemental Sn and solid Co₂Zn₃ from our own calculations. That heat depends on how stable solid Co₂Zn₃ really is, for which only a predicted structure was used. The higher the heat at saturation, the less dissolves. The host lies 52 meV per atom above its competing phases of other formulas, and is taken as level with them for the chemical potentials, which is a convention: setting them by the host and some of those phases could move a heat by many times that much.", "With the Zn on Sn2, relaxing moves the nearest atoms: 6 Co by under 0.01 Å; 3 Sn by 0.14 Å inwards. The Zn stays on the site, and as nearest neighbours has 6 Co at 2.62 Å and 3 Sn at 2.90 Å. By the cell's stress and the host's bulk modulus, each atom of Zn would shrink the crystal by 5.3 Å³, or 31% of a mean atom's volume. The Zn has next to no moment.", "On Sn1 the Zn would change the volume by −4.2 Å³, and has 6 Co at 2.58 to 2.63 Å. On Co it would change the volume by +6.2 Å³, and has 4 Co at 2.56 Å and 6 Sn at 2.69 to 2.74 Å.", "No site between the atoms was calculated. Each cell was relaxed again after the Zn had been pushed 0.3 Å off its place, so that no symmetry could hold it. That gained no more than 0.02 eV. A lower form may still have been missed. Zero-point motion and the entropy of vibrations are left out.", "The remaining notes are on the crystal's structure and ground state.", "A non-collinear magnetic order, of which none was calculated, is likely to be lower.", "In its magnetic order, a distortion strains the crystal by up to 1.7% and shifts atoms by up to 0.02 Å, which is averaged out in the structure that is given."]}, "run_times": {"this_property": ["Choice of a supercell: 4 s on 16 vCPUs (Intel Xeon).", "r²SCAN single point (12 atoms, 864 k-points, spin-polarised): 44 s on 16 vCPUs (AMD EPYC).", "r²SCAN single point, 6 runs (spin-polarised): from 31 s (12 atoms, 864 k-points) to 8.6 min (48 atoms, 6×6×6 k-mesh) on 16 vCPUs (AMD EPYC), summing to 25 min.", "r²SCAN relaxation in a fixed cell, 12 runs (48 atoms, 3×3×3 k-mesh, spin-polarised): from 55 s (4 steps) to 4.5 min (5 steps) on 16 vCPUs (AMD EPYC), summing to 28 min.", "Together these used 14 vCPU-hours.", "Its runs, timed or not, include those on the perfect crystal, but not any shared ones behind its elements' energies and its competing phases."]}}